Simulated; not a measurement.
{"formula": "BiMg2GaO6", "space_group": "R3", "property": "electronic permittivity and Born charges", "method": {"name": "HSE06 perturbation theory, with the ions held, on the structure from r²SCAN", "program": "dft", "known_error": "In our tests of HSE06 on 19 crystals without moments, the electronic permittivity was typically 2% from the measured one, and at worst 35% too low."}, "notes": ["The indices and the reflectance, at normal incidence, hold well below the gap and above the vibrations, and the polarisability is by Clausius and Mossotti's relation. A single permittivity is a mean over directions, and the single index and the reflectance follow from the mean electronic permittivity. The principal indices are listed lowest first, and the birefringence is their spread.", "Tensors have x along a and y in the plane of a and b, and a Born tensor is that of the atom at its site's listed position, with a row for each direction of the field. An element's sites are numbered in the structure's order.", "The structure's stability wasn't tested in HSE06.", "The values leave out spin–orbit coupling.", "The remaining notes are on the crystal's structure and ground state.", "The gap in r²SCAN is typically 20 to 30% too narrow, by our tests."], "values": {"electronic_permittivity": 4.25, "refractive_index": 2.06, "principal_refractive_indices": [2.06, 2.06, 2.064], "birefringence": 0.004, "reflectance_below_the_gap": 0.12, "electronic_polarisability_Å3_per_formula_unit": 13.6, "electronic_permittivity_tensor": [[4.25, 0, 0], [0, 4.25, 0], [0, 0, 4.26]], "born_charges_e": [{"site": "Bi", "mean": 4.62, "tensor": [[4.62, -0.53, 0], [0.53, 4.62, 0], [0, 0, 4.64]]}, {"site": "Mg1", "mean": 2.12, "tensor": [[2.04, -0.35, 0], [0.35, 2.04, 0], [0, 0, 2.28]]}, {"site": "Mg2", "mean": 2.04, "tensor": [[2.22, 0.14, 0], [-0.14, 2.22, 0], [0, 0, 1.67]]}, {"site": "Ga", "mean": 3.75, "tensor": [[3.63, 0.86, 0], [-0.86, 3.63, 0], [0, 0, 4.01]]}, {"site": "O1", "mean": -2.08, "tensor": [[-2.13, 0.21, -0.49], [0.25, -2.0, 0.15], [-0.6, 0.14, -2.09]]}, {"site": "O2", "mean": -2.1, "tensor": [[-2.14, -0.16, 0.48], [-0.12, -2.07, 0.18], [0.58, 0.09, -2.1]]}]}, "structure": {"cell": {"a": 5.212, "c": 13.942}, "sites": [["Bi", "3a", 0, 0, 0], ["Mg", "3a", 0, 0, 0.2085], ["Mg", "3a", 0, 0, 0.7103], ["Ga", "3a", 0, 0, 0.4981], ["O", "9b", 0.0134, 0.6989, 0.1052], ["O", "9b", 0.0416, 0.3741, 0.2682]], "relaxed_in": "r²SCAN", "starting_structure": "a calculated one from the Alexandria database"}, "ground_state": {"method": "r²SCAN", "program": "dft", "energy_above_hull_meV_per_atom": 36, "magnetic_order": "none"}, "run_times": {"this_property": ["HSE06 single point (10 atoms, 50 k-points): 11 s on 16 vCPUs (AMD EPYC).", "HSE06 DFPT permittivity and Born charges with their ground state (10 atoms, 50 k-points, further k-points of its own for the field's response): 55 s on 16 vCPUs (AMD EPYC).", "Together these used 18 vCPU-minutes."]}}